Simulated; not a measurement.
{"formula": "Ni2B", "space_group": "Fddd", "property": "relaxed structure and formation energy", "method": {"name": "r²SCAN", "program": "dft", "known_error": "On alloys and other crystals with few anions or none in our tests, it missed measured formation enthalpies by 0.05 eV per atom and volumes by 1.5% on average. Its competing phases and elements may have used any of our builds. Put on one zero, their energies agreed within 0.13 meV per atom in nine of ten, but about one magnetic run in fifty ended in another state."}, "notes": ["A learned potential took the relaxation's first steps, and DFT finished it. No distortion of lower symmetry was looked for, except any that an order of spins or orbitals brings, so the crystal may be unstable against one.", "The hull is built from a list of measured and predicted phases of these elements, in the same method. Most of those were relaxed by a learned potential and then loosely by DFT, which in a few left the potential's cell as it was.", "In our tests the cohesive energies of 22 transition metals missed by 0.4 eV per atom on average, and a compound carries its elements' errors in proportion.", "The states at the Fermi level are averaged over about 0.1 eV.", "A label such as Ni1 counts that element's sites, in the structure's order.", "The formation energy is relative to ferromagnetic fcc Ni and α-rhombohedral B."], "values": {"formation_energy_eV_per_atom": -0.264, "energy_above_hull_meV_per_atom": 24, "cohesive_energy_eV_per_atom": 5.43, "band_gap_eV": 0.0, "states_at_fermi_level_per_eV_per_atom": 0.62, "unenhanced_sommerfeld_coefficient_mJ_per_K2_per_mol_of_atoms": 1.47, "density_g_per_cm3": 8.31, "volume_Å3_per_atom": 8.54, "magnetic_order": "none", "dimensions_of_bonding": 3, "is_polar": false, "nearest_neighbours_Å": {"B–B": 2.07, "Ni–B": 2.1}, "neighbours": {"Ni1": "4 B (2 at 2.10 and 2 at 2.12 Å) and 11 Ni at 2.37 to 2.69 Å", "Ni2": "4 B (2 at 2.11 and 2 at 2.15 Å) and 11 Ni at 2.35 to 2.69 Å", "B": "2 B at 2.07 Å and 8 Ni at 2.10 to 2.15 Å"}, "lowest_mixture_of_other_formulas": [{"formula": "Ni5B2", "space_group": "C2/c", "share_of_atoms": 0.667, "formation_energy_eV_per_atom": -0.261, "structure_is_by_analogy": true}, {"formula": "Ni4B3", "space_group": "Pnma", "share_of_atoms": 0.333, "formation_energy_eV_per_atom": -0.283, "structure_is_from": "the Materials Project"}], "energy_above_that_mixture_meV_per_atom": 4}, "measured": ["Measured on Ni2B (I4/mcm): band gap 0 eV (metallic, no gap).", "Measured on Ni2B (CuAl2 type, I4/mcm): density 7.9 g/cm³.", "Measured on Ni2B (tetragonal, I4/mcm): density 8.05 g/cm³ (theoretical density from lattice).", "Measured on Ni2B (tetragonal, I4/mcm): formation enthalpy -0.22 eV/atom (298 K).", "Measured on Ni2B (tetragonal, I4/mcm): formation enthalpy -63.8 kJ/mol (298 K).", "Measured on Ni2B (I4/mcm): volume 8.82 Å³/atom (diffraction)."], "structure": {"origin_choice": 2, "cell": {"a": 4.061, "b": 7.22, "c": 13.979}, "sites": [["Ni", "16f", 0.125, 0.2893, 0.125], ["Ni", "16g", 0.125, 0.125, 0.541], ["B", "16g", 0.125, 0.125, 0.0009]], "relaxed_in": "r²SCAN", "before_relaxation": {"source": "a calculated one from the Alexandria database", "space_group": "Fddd", "origin_choice": 2, "cell": {"a": 4.102, "b": 7.307, "c": 14.092}, "sites": [["Ni", "16f", 0.125, 0.2891, 0.125], ["Ni", "16g", 0.125, 0.125, 0.5407], ["B", "16g", 0.125, 0.125, 0.0007]]}}, "notes_on_the_results": {"notes": ["The crystal lies 24 meV per atom above another structure of this formula, a measured one (COD 1511265) in space group I4/mcm. That structure has a formation energy of −0.288 eV per atom and 8.5 Å³ per atom, and is listed with 6 atoms in its primitive cell. On its own mesh of k-points, that structure's gap is zero in r²SCAN.", "No lower state came from starting with parallel or opposed spins."]}, "run_times": {"relaxation_and_ground_state": ["The learned potential PET-OMat, first guess at the structure, which DFT may not use (12 atoms): 10 s on 4 vCPUs (AMD EPYC).", "r²SCAN single point, 8 runs (12 atoms): from 13 s (320 k-points, light settings) to 32 s (320 k-points, spin-polarised, light settings) on 4 vCPUs (AMD EPYC), summing to 2.9 min.", "r²SCAN single point, 4 runs: from 8 s (12 atoms, 1,029 k-points) to 15 s (12 atoms, 320 k-points, spin-polarised, light settings) on 16 vCPUs (AMD EPYC), summing to 46 s.", "r²SCAN relaxation (12 atoms, 384 k-points, 6 steps): 9 s on 16 vCPUs (AMD EPYC).", "r²SCAN single point with band energies (12 atoms, 480 k-points, bands at 408 k-points): 16 s on 16 vCPUs (AMD EPYC).", "Together these used 31 vCPU-minutes."]}}